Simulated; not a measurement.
{"formula": "CuGeO3", "space_group": "Pmma", "property": "dielectric response", "method": {"name": "PBEsol+U (U = 7 eV on Cu) perturbation theory, at 0 K, in its magnetic order", "program": "our DFT code", "known_error": "In our tests of PBEsol on magnetic insulators, nearly all with a U, the electronic permittivity was typically 17% above the measured one (17 crystals, whose mean errors ran from 5 to 40%), and the static one typically 15% off, mostly too high, and at worst by about 43% (19, many measured at room temperature)."}, "notes": ["The indices and the reflectance, at normal incidence, hold well below the gap and above the vibrations, and the polarisability is by Clausius and Mossotti's relation. A single permittivity is a mean over directions, and the single index and the reflectance follow from the mean electronic permittivity. The principal indices are listed lowest first, and the birefringence is their spread.", "Tensors have x along a and y in the plane of a and b, and a Born tensor is that of the atom at its site's listed position, with a row for each direction of the field. An element's sites are numbered in the structure's order.", "The listed frequencies are harmonic, at Γ and transverse, with each degenerate set given once. Stability away from Γ wasn't calculated.", "The remaining notes are on the crystal's structure and ground state.", "Without a U, the gap in r²SCAN+rVV10 of a compound with moments on an open d shell can be several times too narrow.", "r²SCAN+rVV10 can choose the wrong magnetic order, or give one to a crystal that really has none."], "values": {"static_permittivity": 7.68, "electronic_permittivity": 4.12, "ionic_permittivity": 3.55, "refractive_index": 2.03, "principal_refractive_indices": [1.939, 1.958, 2.185], "birefringence": 0.246, "reflectance_below_the_gap": 0.116, "electronic_polarisability_Å3_per_formula_unit": 7.35, "static_permittivity_tensor": [[8.63, 0, 0], [0, 7.72, 0], [0, 0, 6.68]], "electronic_permittivity_tensor": [[3.84, 0, 0], [0, 4.77, 0], [0, 0, 3.76]], "born_charges_e": [{"site": "Cu", "mean": 1.9, "tensor": [[1.44, 0, 0.54], [0, 2.46, 0], [-0.01, 0, 1.79]]}, {"site": "Ge", "mean": 3.35, "tensor": [[3.71, 0, 0], [0, 3.59, 0], [0, 0, 2.76]]}, {"site": "O1", "mean": -1.87, "tensor": [[-1.37, 0, 0], [0, -2.62, 0], [0, 0, -1.62]]}, {"site": "O2", "mean": -1.69, "tensor": [[-1.89, 0, -0.78], [0, -1.72, 0], [-0.41, 0, -1.47]]}], "infrared_active_frequencies_cm-1": [33, 113, 155, 192, 269, 277, 307, 355, 523, 581, 686, 729, 791], "permittivity_that_each_adds": [0.12, 0.19, 0.1, 0.62, 0.36, 0.21, 0.33, 0.19, 0.65, 0.13, 0.23, 0.3, 0.11], "other_optical_frequencies_cm-1": [94, 98, 107, 175, 215, 301, 387, 398, 408, 516, 571, 684, 813, 837], "highest_polar_longitudinal_frequency_cm-1": 833}, "measured": ["The measured highest Raman-active phonon that isn't an LO mode is 880 cm⁻¹, at room temperature, by Raman spectroscopy, on a powder (Meibohm et al., arXiv:0903.3901, 2009).", "A measured frequency includes anharmonicity, which a harmonic one leaves out, and a mode that the measurement doesn't see can lie higher.", "Measured: electronic permittivity 3.5 (along x, axis labelled x in source).", "Measured: electronic permittivity 3 (along y).", "Measured: electronic permittivity 3 (along y, axis labelled y in source).", "Measured: highest zone-centre phonon 890.9 cm⁻¹ (orthorhombic, non-dimerized, single crystal, inelastic neutron scattering).", "Measured: highest zone-centre phonon 880 cm⁻¹ (orthorhombic, powder, 300 K, FT-Raman spectroscopy)."], "structure": {"cell": {"a": 8.23, "b": 2.947, "c": 4.819}, "sites": [["Cu", "2a", 0, 0, 0], ["Ge", "2f", 0.25, 0.5, 0.4337], ["O", "2e", 0.25, 0, 0.6403], ["O", "4j", 0.0776, 0.5, 0.2222]], "relaxed_in": "r²SCAN+rVV10", "starting_structure": "a measured one from the Crystallography Open Database"}, "ground_state": {"method": "r²SCAN+rVV10", "program": "our DFT code", "energy_above_hull_meV_per_atom": 61, "magnetic_order": "antiferromagnetic"}, "notes_on_the_results": {"notes": ["Perturbation theory here doesn't take r²SCAN+rVV10 with spin, so the crystal was relaxed again in PBEsol+U, with a U of 7 eV on Cu. These results are for that crystal, and the structure that is given is the one from which it began. The new cell is 3.2% larger, and its gap on the k-mesh is 2.11 eV.", "Of the 3.55 that the ions add to the mean permittivity, 0.65 comes from the vibration at 523 cm⁻¹ (kinetic energy 73% O and 25% Cu), 0.62 from that at 192 cm⁻¹ (58% O and 39% Cu) and 0.36 from that at 269 cm⁻¹ (75% O and 23% Cu). The lowest vibration that adds 0.1 or more is at 33 cm⁻¹ (63% Cu and 29% O), and adds 0.12. The polar vibrations' mean frequency, weighted by what each adds and taken over inverse squares, is 146 cm⁻¹.", "The lowest optical vibration's kinetic energy is 63% Cu and 29% O, and the highest one's 86% O and 14% Ge.", "The structure's symmetry forbids piezoelectricity.", "The remaining notes are on the crystal's structure and ground state.", "An estimate puts this formula's other structure higher. It rests on a stored DFT result in VASP's r²SCAN+rVV10, shifted by a fit to the scale of our DFT code's r²SCAN+rVV10. Only the shift depends on a structure that a learned potential relaxed."]}, "run_times": {"this_property": ["Our DFT code, PBEsol+U single point, 4 runs (20 atoms, spin-polarised): from 10 s (24 k-points, light settings) to 36 s (54 k-points) on 4 vCPUs, summing to 75 s.", "Our DFT code, PBEsol+U search for the lowest filling of the orbitals, 2 runs (20 atoms, 12 k-points, spin-polarised, light settings): 7 to 9 s each on 4 vCPUs.", "Our DFT code, PBEsol+U relaxation, 2 runs (20 atoms, spin-polarised): 41 s (180 k-points, 2 steps) and 2.3 min (54 k-points, 11 steps) on 16 vCPUs (Intel Xeon).", "Our DFT code, PBEsol+U single point with band energies, 3 runs (20 atoms, 180 k-points, spin-polarised): from 9 s (bands at 6 k-points) to 19 s (bands at 22 k-points) on 16 vCPUs (AMD EPYC), summing to 44 s.", "Our DFT code, PBEsol+U DFPT Γ-point phonons, permittivity and Born charges with their ground state (20 atoms, 72 k-points, 288-point k-mesh for the field's response in a reduced basis, spin-polarised): 13 min on 16 vCPUs (AMD EPYC).", "Together these used 4.4 vCPU-hours."]}}